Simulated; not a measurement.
{"formula": "Cu2HgGeS4", "space_group": "Pmn2_1", "property": "pair of antisites", "of": {"defect": "Cu and Hg on each other's sites", "charge": 0}, "method": {"name": "r²SCAN supercell, relaxed in a fixed cell", "program": "dft", "known_error": "It wasn't checked against measurement; in our tests larger cells changed it by up to 0.52 eV, and may change it by more where the two atoms aren't neighbours or leave their sites."}, "notes": ["Two nearby atoms of unlike elements, from among Cu, Ge and Hg, were exchanged in a supercell of 64 atoms that repeats every 11.9 Å, and all atoms were relaxed in the fixed cell.", "Only the neutral defect was calculated, though in a crystal with a gap a charged one may cost less.", "The values leave out spin–orbit coupling.", "The remaining notes are on the crystal's structure and ground state.", "r²SCAN puts Cu's and Ag's filled d levels too high, so such a compound's gap is typically 0.6 to 1.1 eV too narrow, and can close."], "values": {"energy_to_exchange_two_nearby_atoms_eV": 0.35}, "structure": {"cell": {"a": 7.704, "b": 6.544, "c": 6.316}, "sites": [["Cu", "4b", 0.2495, 0.1698, 0], ["Hg", "2a", 0, 0.3448, 0.4947], ["Ge", "2a", 0, 0.6776, 0.0033], ["S", "2a", 0, 0.3432, 0.091], ["S", "2a", 0, 0.7088, 0.6479], ["S", "4b", 0.2297, 0.8446, 0.1382]], "relaxed_in": "r²SCAN", "starting_structure": "a calculated one from the Materials Project"}, "ground_state": {"method": "r²SCAN", "program": "dft", "energy_above_hull_meV_per_atom": 1, "magnetic_order": "none"}, "notes_on_the_results": {"notes": ["The cheapest pair is Cu–Hg (3.84 Å), whose exchange takes 0.35 eV.", "The mean distance to the atoms that were nearest to each site goes from 2.30 to 2.55 Å with Hg on Cu's site (4 S) and from 2.57 to 2.34 Å with Cu on Hg's site (4 S).", "The crystal's gap in r²SCAN is 0.36 eV, and the swap leaves no level deep in it, and no free electrons or holes.", "A learned potential (PET-OMat) gave DFT its first guesses, and found no other low minimum by pushing the atoms around this pair, leaving aside any in which it goes back. Also relaxed: Cu–Hg (3.90 Å), 0.01 eV higher; Cu–Hg (3.72 Å), 0.02 eV higher; Cu–Hg (3.88 Å), 0.03 eV higher. Further pairs were relaxed only with that potential, which puts Ge–Hg (3.88 Å), Cu–Ge (3.85 Å), Ge–Hg (3.86 Å) and 4 more higher, though it can misrank them."]}, "run_times": {"this_property": ["The learned potential PET-OMat, relaxations of a supercell with an antisite pair (64 atoms, 11 defect positions): 43 s on 16 vCPUs (AMD EPYC).", "r²SCAN relaxation in a fixed cell, 5 runs (64 atoms, 2×2×2 k-mesh): from 37 s to 62 s (both of those: 4 steps) on 16 vCPUs (AMD EPYC), summing to 4.2 min.", "r²SCAN single point, 12 runs (64 atoms): from 45 s (2×2×2 k-mesh, spin-polarised) to 2.1 min (32 k-points) on 16 vCPUs (AMD EPYC), summing to 15 min.", "r²SCAN single point (16 atoms, 32 k-points): 14 s on 4 vCPUs (AMD EPYC).", "Together these used 5.2 vCPU-hours.", "Its runs, timed or not, include those on the perfect crystal."]}}